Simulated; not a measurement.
{"formula": "Ca3Zr2O7", "space_group": "Cmcm", "property": "quasiparticle band gap", "method": {"name": "G₀W₀ from r²SCAN, without phonons or spin–orbit coupling, but for the values that name the coupling", "program": "dft", "known_error": "In our tests on 47 oxides of early transition metals, G₀W₀ from r²SCAN was nearly always too wide: by 0.3 eV on average against ten band gaps, and by 1.2 against 37 edges of absorption. With Ti, V or Cr that is probably partly because our basis is incomplete."}, "notes": ["For the gap with spin–orbit coupling, each band edge is moved as the coupling moves it in r²SCAN.", "Excitons absorb light below this gap: by some tens of meV in a covalent semiconductor, by up to several tenths of an eV in an oxide, and by 1 to 4 eV where molecular ions or separate groups, such as NO₂⁻ or VO₄³⁻, hold them.", "The DFT code gives the quasiparticle levels, and our own scripts extrapolate them in plane waves and k-points and interpolate them onto a denser mesh of k-points."], "caution": "The crystal's structure or ground state is in some doubt; see the notes after the results.", "values": {"band_gap_eV": 5.77, "gap_type": "direct", "valence_top_at": "Γ", "conduction_bottom_at": "Γ", "least_direct_gap_eV": 5.77, "numerical_error_eV": 0.08, "quasiparticle_weight_at_valence_top": 0.76, "quasiparticle_weight_at_conduction_bottom": 0.82, "gap_between_the_same_states_in_r²SCAN_eV": 4.06, "gap_between_the_same_states_with_bare_exchange_eV": 14.2, "band_gap_with_spin_orbit_eV": 5.76, "least_direct_gap_with_spin_orbit_eV": 5.76}, "structure": {"cell": {"a": 19.847, "b": 5.753, "c": 5.738}, "sites": [["Ca", "4c", 0, 0.2217, 0.25], ["Ca", "8g", 0.1923, 0.2435, 0.25], ["Zr", "8g", 0.1014, 0.745, 0.25], ["O", "4c", 0, 0.6296, 0.25], ["O", "8e", 0.0763, 0, 0], ["O", "8e", 0.3726, 0, 0], ["O", "8g", 0.2008, 0.8529, 0.25]], "relaxed_in": "r²SCAN", "starting_structure": "a calculated one from the Materials Project"}, "ground_state": {"method": "r²SCAN", "program": "dft", "energy_above_hull_meV_per_atom": 61, "band_gap_eV": 4.06, "magnetic_order": "none"}, "notes_on_the_results": {"notes": ["On 24 k-points, with the screening and the empty bands cut off at 100 eV, G₀W₀'s gap is an unconverged 5.39 eV. Extrapolating the mesh, from 9 and 24 points, changes that by 0.00 eV. Extrapolating the basis, by runs with harder PAW files and cutoffs of up to 260 eV on a coarser mesh, and by a remainder that is fitted to higher cutoffs in small cells, changes it by +0.38 eV. The numerical error is about ±0.08 eV, mostly from the basis.", "Spin–orbit coupling changes r²SCAN's gap by under 0.02 eV.", "The remaining notes are on the crystal's structure and ground state.", "Another structure of this formula, one built by analogy in space group Cmc2_1, lies 37 meV per atom below the crystal."]}, "run_times": {"this_property": ["G₀W₀@r²SCAN quasiparticle energies with their ground state, 3 runs (24 atoms): from 34 s (4 k-points, 840 bands, 100 eV screening cutoff) to 70 s (4 k-points, 896 bands, 105 eV screening cutoff) on 4 vCPUs (AMD EPYC), summing to 2.7 min.", "G₀W₀@r²SCAN quasiparticle energies with their ground state, 2 runs (24 atoms): 54 s (4 k-points, 1,673 bands, 165 eV screening cutoff) and 58 s (24 k-points, 840 bands, 100 eV screening cutoff) on 16 vCPUs (AMD EPYC).", "G₀W₀@r²SCAN quasiparticle energies with their ground state (24 atoms, 4 k-points, 3,214 bands, 260 eV screening cutoff): 52 s on 60 vCPUs (AMD EPYC).", "r²SCAN single point with band energies (24 atoms, 32 k-points, bands at 8 k-points): 18 s on 4 vCPUs (Intel Xeon Platinum 8375C).", "r²SCAN+SOC single point with band energies (24 atoms, 32 k-points, with a search for the band edges over many further k-points): 44 s on 16 vCPUs (Intel Xeon).", "Together these used 1.8 vCPU-hours."]}}